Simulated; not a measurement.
{"formula": "Zr3Pd2Pt", "space_group": "P2_1/m", "property": "relaxed structure and formation energy", "method": {"name": "r²SCAN", "program": "dft", "known_error": "On alloys and other crystals with few anions or none in our tests, it missed measured formation enthalpies by 0.05 eV per atom and volumes by 1.5% on average. Its competing phases and elements may have used any of our builds. Put on one zero, their energies agreed within 0.13 meV per atom in nine of ten, but about one magnetic run in fifty ended in another state."}, "notes": ["A learned potential took the relaxation's first steps, and DFT finished it. No distortion of lower symmetry was looked for, except any that an order of spins or orbitals brings, so the crystal may be unstable against one.", "In our tests the cohesive energies of 22 transition metals missed by 0.4 eV per atom on average, and a compound carries its elements' errors in proportion.", "The states at the Fermi level are averaged over about 0.1 eV.", "A label such as Zr1 counts that element's sites, in the structure's order.", "The formation energy is relative to ω-Zr (lower in r²SCAN than its usual form), fcc Pd (ferromagnetic in r²SCAN, unlike the real metal; the moments lower that metal by about 10 meV per Pd atom) and fcc Pt.", "Our list of phases has no other structure of this formula, so none was compared."], "values": {"formation_energy_eV_per_atom": -0.855, "energy_above_hull_meV_per_atom": 5, "cohesive_energy_eV_per_atom": 6.01, "band_gap_eV": 0.0, "states_at_fermi_level_per_eV_per_atom": 0.69, "unenhanced_sommerfeld_coefficient_mJ_per_K2_per_mol_of_atoms": 1.62, "density_g_per_cm3": 9.91, "volume_Å3_per_atom": 19.04, "magnetic_order": "none", "formation_energy_with_spin_orbit_eV_per_atom": -0.855, "band_gap_with_spin_orbit_eV": 0.0, "states_at_fermi_level_with_spin_orbit_per_eV_per_atom": 0.66, "dimensions_of_bonding": 3, "is_polar": false, "nearest_neighbours_Å": {"Zr–Pd": 2.76, "Zr–Pt": 2.78}, "neighbours": {"Zr1": "5 Pd (1 at 2.76, 3 at 2.84 and 1 at 2.90 Å), 2 Pt at 2.80 Å and 8 Zr at 3.35 to 3.63 Å", "Zr2": "4 Pt (1 at 2.78, 2 at 2.82 and 1 at 2.93 Å), 3 Pd (2 at 2.84 and 1 at 2.91 Å) and 8 Zr at 3.35 to 3.63 Å", "Zr3": "6 Pd at 2.78 to 2.92 Å, 1 Pt at 2.88 Å and 8 Zr at 3.40 to 3.63 Å", "Pd1": "7 Zr at 2.76 to 2.91 Å and 2 Pt at 2.86 Å", "Pd2": "7 Zr (1 at 2.78, 5 at 2.84 and 1 at 2.92 Å), 2 Pd at 2.81 Å and 1 Pt at 3.34 Å", "Pt": "7 Zr at 2.78 to 2.93 Å and 4 Pd (2 at 2.86, 1 at 3.34 and 1 at 3.42 Å)"}, "lowest_mixture_of_other_formulas": [{"formula": "Zr2PdPt", "space_group": "Amm2", "share_of_atoms": 0.667, "formation_energy_eV_per_atom": -0.951, "structure_is_from": "OQMD"}, {"formula": "ZrPd", "space_group": "Cmcm", "share_of_atoms": 0.333, "formation_energy_eV_per_atom": -0.68, "structure_is_from": "the Materials Project"}], "energy_above_that_mixture_meV_per_atom": 5}, "structure": {"cell": {"a": 5.433, "b": 4.381, "c": 9.65, "beta": 95.8}, "sites": [["Zr", "2e", 0.098, 0.25, 0.2833], ["Zr", "2e", 0.2383, 0.25, 0.9537], ["Zr", "2e", 0.3811, 0.25, 0.6187], ["Pd", "2e", 0.5961, 0.25, 0.1998], ["Pd", "2e", 0.8512, 0.25, 0.5289], ["Pt", "2e", 0.7363, 0.25, 0.862]], "relaxed_in": "r²SCAN", "before_relaxation": {"source": "a guess, made by putting other elements into another crystal's structure, and relaxing or resizing it with learned potentials", "space_group": "P2_1/m", "cell": {"a": 5.407, "b": 4.437, "c": 9.604, "beta": 96.02}, "sites": [["Zr", "2e", 0.1002, 0.25, 0.2839], ["Zr", "2e", 0.2348, 0.25, 0.9542], ["Zr", "2e", 0.3826, 0.25, 0.6191], ["Pd", "2e", 0.5969, 0.25, 0.1972], ["Pd", "2e", 0.8492, 0.25, 0.5259], ["Pt", "2e", 0.7338, 0.25, 0.8628]]}}, "notes_on_the_results": {"notes": ["The values with spin–orbit coupling rest on a further run, with no atom moved. All the others leave it out. The coupling's change in the states at the Fermi level is only rough, above all near a band's edge, since its tetrahedra aren't corrected for the bands' curvature.", "The hull is built from a list of measured and predicted phases of these elements, in the same method. Most of those were relaxed by a learned potential and then loosely by DFT, which in a few left the potential's cell as it was. Where a further search of such a phase's structure and magnetic order ended lower and lowers the hull, that result counts.", "The relaxed crystal is itself among the listed phases, one built by analogy with a form of Dy₃NiPd₂.", "No lower state came from starting with parallel or opposed spins."]}, "run_times": {"relaxation_and_ground_state": ["The learned potential PET-MAD, first guess at the structure, which DFT may not use (12 atoms): 10 s on 4 vCPUs (AMD EPYC).", "r²SCAN single point, 4 runs (12 atoms): from 16 s (144 k-points, light settings) to 23 s (50 k-points, spin-polarised) on 4 vCPUs (AMD EPYC), summing to 76 s.", "r²SCAN single point, 9 runs: from 11 s (12 atoms, 144 k-points, spin-polarised, light settings) to 35 s (24 atoms, 84 k-points, spin-polarised, light settings) on 16 vCPUs (AMD EPYC), summing to 2.6 min.", "r²SCAN relaxation (12 atoms, 180 k-points, 6 steps): 21 s on 16 vCPUs (AMD EPYC).", "r²SCAN single point with band energies (12 atoms, 196 k-points, bands at 289 k-points): 24 s on 16 vCPUs (AMD EPYC).", "r²SCAN single point with density of states (12 atoms, 105 k-points, 840-point k-mesh for the density of states): 14 s on 16 vCPUs (AMD EPYC).", "r²SCAN+SOC single point with density of states (12 atoms, 105 k-points, 840-point k-mesh for the density of states): 65 s on 16 vCPUs (AMD EPYC).", "Together these used 81 vCPU-minutes."]}}